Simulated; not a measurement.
{"formula": "Sc3CAs", "space_group": "Cmcm", "property": "magnetic moments under pressure", "method": {"name": "r²SCAN, from cells of slightly less and more volume with the shape and atoms relaxed, at 0 K", "program": "dft", "known_error": "In our tests of r²SCAN on three strongly magnetic metals, the net moment's fall with pressure was within 12% of the measured one in two of them, but three times too small in YFe₂, and in 29 crystals whose d ln m/d ln V was 1 or more, another meta-GGA found no magnetic order in half, and typically differed by a factor of two in the rest."}, "caution": "The crystal's structure or ground state is in some doubt; see the notes after the results.", "structure": {"cell": {"a": 3.55, "b": 11.287, "c": 8.64}, "sites": [["Sc", "4c", 0, 0.0607, 0.25], ["Sc", "8f", 0, 0.3734, 0.0549], ["C", "4a", 0, 0, 0], ["As", "4c", 0, 0.7464, 0.25]], "relaxed_in": "r²SCAN", "starting_structure": "a calculated one from the Open Quantum Materials Database"}, "values": {"log_moment_slope_with_log_volume": 0.33, "hydrostatic_bulk_modulus_GPa": 106}, "ground_state": {"method": "r²SCAN", "program": "dft", "energy_above_hull_meV_per_atom": 0, "magnetic_order": "antiferromagnetic"}, "notes_on_the_results": {"notes": ["With 2% less and more volume (steps of 0.02 in ln V), and the shape and atoms relaxed, in the same magnetic order, the pressure changes by +2.20 and −2.03 GPa, which is a bulk modulus of 106 GPa. Each 1% of volume changes a by 0.28%, b by 0.50% and c by 0.22%.", "The integral of the spin density's size, which is 0.20 μB per atom, changes by −0.69% when squeezed and by +0.63% when stretched, so d ln m/d ln V is 0.33.", "The remaining notes are on the crystal's structure and ground state.", "Only some starts reach its moments, and DFT often gives such a metal moments that the real one lacks, so this one's may not be real."]}, "run_times": {"this_property": ["r²SCAN relaxation in a fixed cell, 6 runs (20 atoms, 240 k-points, spin-polarised): from 36 s to 59 s (both of those: 3 steps) on 16 vCPUs (AMD EPYC), summing to 4.5 min."]}}